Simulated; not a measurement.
{"film": "amorphous Nb₂O₅", "gas": "Ne", "method": "Plane-wave PAW DFT in VASP 6.6.1, at Γ, in fixed periodic cells with one neutral molecule or atom of the gas. The learned potential PET-MAD-S 1.6, with D3, proposed the sites and paths, and chose the optimiser's steps. Any structure here was then relaxed on r²SCAN+rVV10's own forces, with a cutoff of 400 eV and VASP's standard PAW datasets for most non-metals. Those settings also gave the vibrations, and leave multiple bonds such as N₂'s about 1% too long. Energies are single points at those structures, with more accurate datasets and a cutoff of 600 eV, in r²SCAN+rVV10, rev-vdW-DF2, PBE0-D3(BJ) and r²SCAN. The last lacks long-range dispersion, and any of them may prefer another site or path than the first's. Spin is assumed to be absent. Energies have no zero-point or thermal term, unless they say so.", "cells": "The film is modelled by 6 periodic cells, with no surface, which were chosen from 8 for a low energy and a wide gap. First the learned potential PET-MAD-S 1.6 quenched them from the melt at a median of about 60 K/ps, with springs to keep hot anions from pairing. r²SCAN, in an earlier build of our DFT code, then aged each by keeping whichever of over 100 local disturbances lowered it, and r²SCAN+rVV10 relaxed it to zero stress. This case tried 5 of them, with their atoms relaxed again in VASP.", "check_against_measurements": "This case has no verdict of its own. r²SCAN+rVV10's medians, with zero-point energy, were compared with measurements by marks that were set beforehand. For He, Ne, H₂, O₂, Ar and N₂ in plain, melt-quenched amorphous SiO₂ they're 0.07 eV from silica glass's heats of solution on average, and five bind too strongly. That passes the mark of 0.1 eV, but is 64% of their mean size, so it shows little more than that they're small. SiO₂ of ordinary density that was built by bond switching does the same.", "known_errors": "These are in r²SCAN+rVV10, with percentages of the values' mean size. A case's cells scatter by 0.12 eV (33%) on average, as a standard deviation, so a median of five is itself rough. In cells of 22 films, nearly all of light elements, eight k-points, relaxing at the final settings, or single points in a second code (our DFT code) each moved the value by at most 0.006 eV (under 2%) on average, as did eight copies of the cell with one molecule, in the learned potential. A harder search from another seed found a site more than 0.05 eV lower in 1 of 30 cells, by 0.38 eV (57% of that one).", "film_alone": {"atoms_in_a_cell": {"Nb": 30, "O": 75}, "density_g_per_cm3": 4.39, "median_gap_at_Γ_eV": {"r²SCAN+rVV10": 3.18, "rev-vdW-DF2": 2.82, "PBE0-D3(BJ)": 4.95, "r²SCAN": 3.19}}, "definitions": "A cell's energy of solution is that of moving one molecule or atom from the vacuum to the lowest site found in that cell, and is negative where it binds. The gas has to stay whole, with no new covalent bond, though it may bind to a metal's ion, and H₂O, NH₃, HF and H₂ to any cation. The potential relaxed it from dozens of starts in each cell, and r²SCAN+rVV10 from the lowest few of those. A real film also has rare sites that cells so small lack, which could hold the first of a gas more tightly. The gas's vibrations are harmonic, with the film held. One whose force constant is negative or under 0.05 eV/Å² is listed as soft, and is raised to that wherever it's used. The film's strain energy is that of its atoms as they stand, with the gas taken away, minus the relaxed film's. Two of the film's atoms count as bonded up to 0.33 Å beyond their covalent radii's sum, but not a metal to a metal, Si or Ge, nor two cations that only share an edge. A bond is listed as broken or made only if their distance also changes by more than 0.5 Å.", "cells_with_a_value": 5, "median_energy_of_solution_eV": {"r²SCAN+rVV10": -0.15, "rev-vdW-DF2": -0.04, "PBE0-D3(BJ)": -0.03, "r²SCAN": -0.03}, "methods_with_dispersion_agree": {"on_the_sign": true, "spread_eV": 0.12, "as_a_percent_of_r²SCAN+rVV10's": 80}, "r²SCAN+rVV10's_median_with_the_gas's_zero-point_energy_eV": -0.14, "by_cell": {"cell 1": {"energy_above_the_free_gas_eV": {"r²SCAN+rVV10": -0.17, "rev-vdW-DF2": -0.04, "PBE0-D3(BJ)": -0.03, "r²SCAN": -0.03}, "r²SCAN+rVV10": {"zero-point_energy_above_the_free_gas's_eV": 0.02, "gas's_wavenumbers_per_cm": [70, 90, 120], "nearest_contacts_Å": "Ne···O 2.82, Ne···O 2.82, Ne···O 2.90, Ne···O 2.93, Ne···O 2.96, Ne···O 3.00", "gas's_Bader_charge": -0.02, "from_its_centre_to_the_untouched_film's_nearest_atom_Å": 2.77, "film's_largest_move_Å": "O 0.05", "film's_strain_energy_eV": 0.0, "film's_bonds_changed": "none", "film's_atoms_within_4_Å_of_that_centre": "O 1.02 -2.62 -0.09; O -1.90 1.52 -1.41; O -1.42 0.97 2.34; O 2.24 1.83 0.47; O -2.86 -0.48 0.59; O 2.90 -0.51 -0.60; O 0.05 -1.69 2.49; O 0.97 1.58 -2.42; O -0.14 3.13 -0.12; Nb 1.53 2.78 -0.99; Nb -1.00 1.17 -3.02; O -0.89 -0.69 -3.23; Nb 2.34 -2.19 -1.36; O -1.64 -2.98 0.79; Nb 0.02 -3.30 1.39; O 1.39 -1.73 -2.83; O -2.34 -2.44 -1.62; Nb -0.63 -0.48 3.68; Nb -3.17 0.48 2.14; O 0.92 0.65 3.70"}}, "cell 2": {"energy_above_the_free_gas_eV": {"r²SCAN+rVV10": -0.1, "rev-vdW-DF2": 0.02, "PBE0-D3(BJ)": 0.05, "r²SCAN": 0.04}, "r²SCAN+rVV10": {"zero-point_energy_above_the_free_gas's_eV": 0.02, "gas's_wavenumbers_per_cm": [80, 100, 150], "nearest_contacts_Å": "Ne···O 2.67, Ne···O 2.74, Ne···O 2.78, Ne···O 2.92, Ne···O 2.92, Ne···O 2.93", "gas's_Bader_charge": -0.03, "from_its_centre_to_the_untouched_film's_nearest_atom_Å": 2.61, "film's_largest_move_Å": "O 0.07", "film's_strain_energy_eV": 0.02, "film's_bonds_changed": "none", "film's_atoms_within_4_Å_of_that_centre": "O -0.57 -2.43 0.96; O -0.22 1.27 -2.42; O 0.63 2.42 1.21; O 2.13 -1.99 0.24; O -2.52 -0.42 -1.43; O -2.02 1.34 1.64; O 2.30 -0.22 -2.10; Nb 1.01 -2.58 1.80; O -1.51 2.91 -0.75; O 1.11 -1.15 2.99; Nb 1.71 1.63 -2.44; Nb -1.36 -0.38 -3.11; O 2.35 2.34 -0.92; Nb -1.25 2.99 1.22; O -2.39 -1.25 2.25; Nb 3.17 -1.61 -1.23; O -1.16 -2.34 -2.72; O 3.47 0.97 1.13; Nb 2.52 2.65 1.20"}}, "cell 3": {"energy_above_the_free_gas_eV": {"r²SCAN+rVV10": -0.15, "rev-vdW-DF2": -0.04, "PBE0-D3(BJ)": -0.01, "r²SCAN": -0.02}, "r²SCAN+rVV10": {"zero-point_energy_above_the_free_gas's_eV": 0.02, "gas's_wavenumbers_per_cm": [70, 90, 130], "nearest_contacts_Å": "Ne···O 2.81, Ne···O 2.82, Ne···O 2.82, Ne···O 2.87, Ne···O 2.95, Ne···O 3.07", "gas's_Bader_charge": -0.02, "from_its_centre_to_the_untouched_film's_nearest_atom_Å": 2.75, "film's_largest_move_Å": "O 0.06", "film's_strain_energy_eV": 0.01, "film's_bonds_changed": "none", "film's_atoms_within_4_Å_of_that_centre": "O 1.50 -2.35 -0.37; O 1.76 2.03 0.84; O -2.15 0.59 1.73; O -0.56 2.75 -0.61; O -0.49 -1.49 -2.50; O -2.84 -0.47 -1.09; O 2.09 -1.05 2.05; O -1.44 -2.79 0.02; O -1.23 1.01 -2.80; O 1.65 2.01 -2.16; Nb 0.90 -2.51 -2.13; Nb 1.42 -2.76 1.50; Nb 0.57 3.38 0.91; Nb -3.49 0.48 0.53; O -0.08 -2.61 2.51; O -0.86 2.81 2.13; O 2.26 -1.15 -2.68; Nb -0.23 2.62 -2.76; O -3.21 2.11 -0.43; Nb -2.33 -0.51 -3.10; O 3.63 1.00 -1.08"}}, "cell 4": {"energy_above_the_free_gas_eV": {"r²SCAN+rVV10": -0.16, "rev-vdW-DF2": -0.1, "PBE0-D3(BJ)": -0.08, "r²SCAN": -0.06}, "r²SCAN+rVV10": {"zero-point_energy_above_the_free_gas's_eV": 0.01, "gas's_wavenumbers_per_cm": [30, 60, 90], "nearest_contacts_Å": "Ne···O 2.91, Ne···O 2.98, Ne···O 3.00, Ne···O 3.08, Ne···O 3.21, Ne···O 3.26", "gas's_Bader_charge": -0.02, "from_its_centre_to_the_untouched_film's_nearest_atom_Å": 2.89, "film's_largest_move_Å": "O 0.01", "film's_strain_energy_eV": 0.0, "film's_bonds_changed": "none", "film's_atoms_within_4_Å_of_that_centre": "O -0.47 0.69 -2.78; O 0.90 -2.11 1.90; O -1.74 1.48 1.94; O 1.30 -1.33 -2.46; O 0.68 2.55 1.82; O -1.80 -1.49 2.27; O 2.51 1.17 -1.78; O -3.37 0.30 0.05; Nb -2.92 0.07 1.83; Nb 1.57 0.44 -3.26; O -0.62 -3.22 -1.59; O 0.79 3.45 -0.97; O -3.13 -1.63 -1.69; O -0.23 0.65 3.91"}}, "cell 5": {"energy_above_the_free_gas_eV": {"r²SCAN+rVV10": -0.15, "rev-vdW-DF2": -0.08, "PBE0-D3(BJ)": -0.08, "r²SCAN": -0.06}, "r²SCAN+rVV10": {"zero-point_energy_above_the_free_gas's_eV": 0.01, "gas's_wavenumbers_per_cm": [50, 70, 80], "nearest_contacts_Å": "Ne···O 2.89, Ne···O 3.01, Ne···O 3.04, Ne···O 3.06, Ne···O 3.11, Ne···O 3.14", "gas's_Bader_charge": -0.02, "from_its_centre_to_the_untouched_film's_nearest_atom_Å": 2.88, "film's_largest_move_Å": "O 0.01", "film's_strain_energy_eV": 0.0, "film's_bonds_changed": "none", "film's_atoms_within_4_Å_of_that_centre": "O -1.78 -0.53 -2.21; O 0.49 -2.55 1.51; O 2.99 -0.01 -0.57; O 0.12 2.84 1.14; O -1.52 -2.68 -0.38; O 2.36 0.96 1.83; O -1.27 0.80 2.76; O -2.73 1.65 0.58; Nb -1.52 2.42 1.86; O 2.68 2.66 -0.23; Nb -2.33 -2.36 -2.01; Nb 2.06 2.83 1.74; Nb -1.23 -3.51 1.34; Nb 3.83 -0.07 1.07"}}}, "run_times": ["r²SCAN+rVV10 relaxation and vibrations of the free gas, in VASP (1 atoms): 50 s on 16 vCPUs (AMD EPYC).", "single points in r²SCAN+rVV10, then rev-vdW-DF2, then r²SCAN, then PBE0-D3(BJ), in VASP, 16 runs (1 to 106 atoms): 209 to 6,304 s each on 16 vCPUs (AMD EPYC, Intel Xeon).", "r²SCAN+rVV10 relaxation of the film alone, in VASP, 8 runs (105 atoms): 722 to 3,425 s each on 16 vCPUs (AMD EPYC, Intel Xeon).", "the search for sites and paths with the learned potential PET-MAD-S 1.6, 5 runs (106 atoms): 1,006 to 1,964 s each on 16 vCPUs (AMD EPYC, Intel Xeon).", "r²SCAN+rVV10 relaxation of the gas at a site, in VASP, 17 runs (106 atoms): 322 to 1,090 s each on 16 vCPUs (AMD EPYC, Intel Xeon).", "r²SCAN+rVV10 search for the saddle at a top, in VASP, 12 runs (106 atoms): 609 to 2,482 s each on 16 vCPUs (AMD EPYC).", "r²SCAN+rVV10 relaxations from both sides of the highest top, in VASP, 5 runs (106 atoms): 2,044 to 4,347 s each on 16 vCPUs (AMD EPYC).", "single points in r²SCAN+rVV10, in VASP, 10 runs (105 atoms): 532 to 1,167 s each on 16 vCPUs (AMD EPYC, Intel Xeon).", "r²SCAN+rVV10 vibrations of the gas in the held film, in VASP, 10 runs (106 atoms): 846 to 1,157 s each on 16 vCPUs (AMD EPYC, Intel Xeon)."]}